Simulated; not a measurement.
{"formula": "CeAlCO", "space_group": "R-3m", "property": "magnetic ground state among collinear orders", "method": {"name": "r²SCAN", "program": "dft", "known_error": "On compounds of Ce, Yb and the actinides in our tests, it told rightly whether a magnet has a net moment or is an antiferromagnet in 29 of 41, and gave moments to 30 of 43 that have no magnetic order. Its competing phases and elements may have used any of our builds. Put on one zero, their energies agreed within 0.13 meV per atom in nine of ten, but about one magnetic run in fifty ended in another state."}, "notes": ["The moments are spins alone, and a site's is that within a sphere whose radius is about 0.4 of its atom's shortest bond.", "A label such as Ce1 counts that element's sites, in the structure's order.", "r²SCAN leaves the 4f electron of trivalent Ce at the Fermi level, which can make an insulator a metal. A partly filled 4f shell has several states in r²SCAN, and a calculation can end in one that is up to 0.1 eV per atom above the lowest.", "r²SCAN can give a metal moments that are too large, or that the real one lacks, and can choose the wrong order.", "The moment on Ce is the spin alone, without the orbital moment, which opposes the spin and is usually larger."], "caution": "Some of these results are doubtful; see the notes after them.", "structure": {"cell": {"a": 3.576, "c": 31.587}, "sites": [["Ce", "3a", 0, 0, 0], ["Ce", "3b", 0, 0, 0.5], ["Al", "6c", 0, 0, 0.2405], ["C", "6c", 0, 0, 0.1131], ["O", "6c", 0, 0, 0.2977]], "relaxed_in": "r²SCAN", "starting_structure": "a calculated one from the Alexandria database"}, "values": {"magnetic_order": "ferrimagnetic", "kind_of_order_is_decided_in_this_method": false, "net_moment_μB_per_formula_unit": 0.05, "magnetisation_T": 0.009, "site_moments_μB": {"Ce1": 0.89, "Ce2": -0.67}, "spin_polarisation_at_fermi_level_percent": -24, "list_of_orders": [{"order": "the ground state's order (spins opposed in none of the Ce1–Ce1 pairs at 3.58 Å, none of the Ce2–Ce2 pairs at 3.58 Å and all of the Ce1–Ce2 pairs at 5.65 Å)", "energy_meV_per_magnetic_atom": -0.8}, {"order": "spins opposed in none of the Ce1–Ce1 pairs at 3.58 Å, none of the Ce2–Ce2 pairs at 3.58 Å and half of the Ce1–Ce2 pairs at 5.65 Å", "energy_meV_per_magnetic_atom": -0.7}, {"order": "parallel spins", "energy_meV_per_magnetic_atom": 0}]}, "ground_state": {"method": "r²SCAN", "program": "dft", "energy_above_hull_meV_per_atom": 73}, "notes_on_the_results": {"notes": ["By their coarse meshes of k-points, the list's energies can be several meV off.", "The polarisation is averaged over about 0.1 eV, and is negative since it favours the minority spin.", "The magnetic order is undecided, since the lowest states are too close to rank with confidence. One of them has a net moment of 0.9 μB per formula unit, and the values are for another. Spins are parallel out to 3.58 Å, and opposed in all of the Ce1–Ce2 pairs at 5.65 Å and in none of the Ce1–Ce1 pairs at 6.19 Å.", "This is the lowest state found from ten collinear starts. The list's distances and energies, per Ce, are from rougher runs with fewer k-points, on the structure relaxed from parallel spins. With the full k-points, and relaxed only where that promised a gain, this state lies 1.1 meV per Ce below parallel spins. Relaxing this order promised next to no gain, so its structure is the one to which the parallel start relaxed. The list leaves out further states, from +0.7 up."]}}